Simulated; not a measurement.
{"formula": "Te2SeO7", "space_group": "Pmn2_1", "property": "point defect", "of": {"defect": "Al on Te's site"}, "method": {"name": "HSE06 supercell at one k-point, with the atoms held where r²SCAN+rVV10 left them after a search in PBEsol, and corrected for its size", "program": "VASP 6.6.1, with our DFT code for the band gap and the permittivities, and pydefect 0.10.1 for the correction"}, "notes": ["Charges from −1 to −3 were calculated, in a supercell of 80 atoms whose images lie 11.3 Å apart. There, at one mean-value k-point, away from Γ, VASP relaxed nine defect structures with PBEsol, and then, with r²SCAN+rVV10, the best at each charge that the defect held. A relaxation stops, often at its first step in the second functional, once it is predicted to gain under 4 meV more in the first or 8 meV in the second, and that gain is counted. One that runs out of steps may have up to 50 meV left. The size correction (after Kumagai and Oba) uses a static permittivity of 12.2 to 15.3 by axis.", "Only the nearest neighbours are listed, so longer bonds may be left out.", "The remaining notes are on the crystal's structure and ground state.", "The gap in r²SCAN+rVV10 is typically 20 to 30% too narrow, by our tests."], "caution": "Some of these results are doubtful; see the notes after them.", "structure": {"cell": {"a": 8.577, "b": 7.371, "c": 4.768}, "sites": [["Te", "4b", 0.2062, 0.1709, 0], ["Se", "2a", 0, 0.4595, 0.4315], ["O", "2a", 0, 0.103, 0.1293], ["O", "2a", 0, 0.3027, 0.6792], ["O", "2a", 0, 0.6649, 0.5561], ["O", "4b", 0.1588, 0.431, 0.2363], ["O", "4b", 0.2147, 0.9165, 0.8469]], "relaxed_in": "r²SCAN+rVV10", "starting_structure": "a calculated one from the Open Quantum Materials Database"}, "values": {"host_band_gap_eV": 4.55, "stable_charges": null, "transition_levels": [{"charges": "0/-1", "above_valence_band_eV": null, "below_conduction_band_eV": null}, {"charges": "-1/-3", "above_valence_band_eV": 2.28, "below_conduction_band_eV": 2.27}]}, "ground_state": {"method": "r²SCAN+rVV10", "program": "our DFT code", "energy_above_hull_meV_per_atom": 37, "magnetic_order": "none"}, "notes_on_the_results": {"notes": ["VASP then ran HSE06 on four of the defect's structures and on the perfect cell, with the atoms held. Those are the states that were stable in r²SCAN or might become so, and the hybrid hasn't tested any other charge. The valence-band top is the perfect cell's highest level, moved by r²SCAN's step from its k-point to the true top, and the gap of 4.5 eV is HSE06's by our DFT code. These values leave out spin–orbit coupling, which narrows the ground state's gap by 0.04 eV.", "The study in r²SCAN has these doubts. No charge more positive than −1 was calculated. The defect may rearrange again to take more carriers, so which of those are stable isn't known. The hybrid ran only on its structures, so a level beside a charge of 0 isn't settled here either.", "As the Fermi level rises through the gap, the defect's charge seems to go from 0 to −1, then −3. (0/−1) isn't settled: at a charge of 0, its hole might trap itself in so polar a crystal, and no distortion that would trap it was calculated. (−1/−3) lies 2.28 eV above the valence-band top and 2.27 eV below the conduction-band bottom. It takes more than one electron at once (negative U), and there the charge −2 lies 1.02 eV higher. It isn't known whether the defect can turn positive.", "Counting from the valence-band top, the study from r²SCAN+rVV10's energies, in the same gap, has (0/−1) not settled; (−1/−3) at 2.10 eV. Not all of that study's levels are settled.", "At a charge of −3, it has 6 O at 1.83 to 2.16 Å, where Te had 4 O at 1.90 to 2.26 Å, and one O atom has moved 1.4 Å towards the defect's site. At a charge of −1, it has 5 O at 1.81 to 1.99 Å, where Te had 4 O at 1.90 to 2.26 Å, and lies 0.3 Å off the site, and one O atom has moved 1.0 Å towards the defect's site.", "At a charge of −3, HSE06 leaves a force of 0.9 eV/Å, net of any in the perfect cell, on an atom, so that state might gain up to some tenths of an eV by relaxing.", "HSE06 often makes so wide a gap too narrow, by a few tenths of an eV or, in the widest, by over 2 eV, so levels may lie further from one edge or both than is given, and one just inside the true gap may be missed."], "on_the_method": {"known_error": "Only two deep acceptors' levels were checked, which were 0.06 and 0.13 eV deeper than measured."}}, "run_times": {"this_property": ["Our DFT code, r²SCAN single point, 2 runs (20 atoms): 11 s (45 k-points) and 34 s (144 k-points) on 4 vCPUs (Intel Xeon).", "Our DFT code, r²SCAN single point with band energies, 2 runs (20 atoms, 45 k-points): 14 s (bands at 47 k-points) and 17 s (bands at 64 k-points) on 16 vCPUs (AMD EPYC).", "Our DFT code, r²SCAN single point with band energies, 2 runs (20 atoms): 16 s (72 k-points, bands at 4 k-points) and 23 s (45 k-points, bands at 10 k-points) on 4 vCPUs (AMD EPYC).", "Our DFT code, HSE06 single point with band energies (20 atoms, 24 k-points, bands at 4 k-points): 1.8 min on 16 vCPUs (AMD EPYC).", "Our DFT code, r²SCAN DFPT Γ-point phonons, permittivity and Born charges with their ground state (20 atoms, 45 k-points, further k-points of its own for the field's response): 56 s on 16 vCPUs (AMD EPYC).", "pydefect, finite-size charge corrections, 26 runs: 2 to 5 s each on 4 vCPUs, summing to 66 s.", "Its runs, timed or not, include those on the perfect crystal, and the semilocal search for the defect's structures."]}}